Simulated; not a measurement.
{"formula": "Sr16V8O31", "space_group": "P1", "property": "electric field gradients and quadrupole couplings", "method": {"name": "r²SCAN+U (U = 1 eV on V)", "program": "dft", "known_error": "In our tests on 74 crystals, none a known magnet or with a U, 83 quadrupole couplings lay typically 10% from the measured ones, but small ones can be far off, and in four salts with nearly degenerate d orbitals Fe's Mössbauer splittings were mostly 1.6 to 3 times too large."}, "notes": ["The gradients are for atoms at rest. Vzz is the tensor's principal value of largest size. A coupling is the size of eQVzz/h, for the isotope's tabulated quadrupole moment Q (Stone, IAEA, INDC(NDS)-0833, 2021). A site's number counts its element's sites in the structure's order.", "The gradients are those of the magnetic state, whose order, uneven filling of the orbitals or slight distortion can give a site a gradient or an asymmetry that the structure's symmetry forbids. Where it makes a site's atoms differ, the largest is given. An NQR line leaves out the hyperfine field of that order, which would split it.", "The remaining notes are on the crystal's structure and ground state.", "In our tests on oxides, the gap in r²SCAN with a U missed measured ones by 0.5 eV on average, and was about as often too wide as too narrow.", "r²SCAN+U can choose the wrong magnetic order, or give one to a crystal that really has none.", "With a U, an order of the d orbitals can distort a crystal far more than it really does."], "caution": "Some of these results are doubtful; see the notes after them.", "values": {"sites": {"Sr1": {"Vzz_1e21_V_per_m2": -4.1, "asymmetry": 0.23, "isotope": "87Sr", "quadrupole_coupling_size_MHz": 30.3, "highest_NQR_line_MHz": 5.02}, "Sr2": {"Vzz_1e21_V_per_m2": -2.8, "asymmetry": 0.56, "isotope": "87Sr", "quadrupole_coupling_size_MHz": 20.6, "highest_NQR_line_MHz": 3.35}, "Sr3": {"Vzz_1e21_V_per_m2": -4.33, "asymmetry": 0.65, "isotope": "87Sr", "quadrupole_coupling_size_MHz": 32.0, "highest_NQR_line_MHz": 5.14}, "Sr4": {"Vzz_1e21_V_per_m2": -4.0, "asymmetry": 0.48, "isotope": "87Sr", "quadrupole_coupling_size_MHz": 29.5, "highest_NQR_line_MHz": 4.83}, "Sr5": {"Vzz_1e21_V_per_m2": 4.01, "asymmetry": 0.28, "isotope": "87Sr", "quadrupole_coupling_size_MHz": 29.6, "highest_NQR_line_MHz": 4.9}, "Sr6": {"Vzz_1e21_V_per_m2": -5.17, "asymmetry": 0.96, "isotope": "87Sr", "quadrupole_coupling_size_MHz": 38.1, "highest_NQR_line_MHz": 5.85}, "Sr7": {"Vzz_1e21_V_per_m2": -5.22, "asymmetry": 0.91, "isotope": "87Sr", "quadrupole_coupling_size_MHz": 38.5, "highest_NQR_line_MHz": 5.96}, "Sr8": {"Vzz_1e21_V_per_m2": -3.65, "asymmetry": 0.15, "isotope": "87Sr", "quadrupole_coupling_size_MHz": 27.0, "highest_NQR_line_MHz": 4.48}, "Sr9": {"Vzz_1e21_V_per_m2": -5.43, "asymmetry": 0.47, "isotope": "87Sr", "quadrupole_coupling_size_MHz": 40.0, "highest_NQR_line_MHz": 6.55}, "Sr10": {"Vzz_1e21_V_per_m2": -4.37, "asymmetry": 0.6, "isotope": "87Sr", "quadrupole_coupling_size_MHz": 32.2, "highest_NQR_line_MHz": 5.21}, "Sr11": {"Vzz_1e21_V_per_m2": -4.44, "asymmetry": 0.42, "isotope": "87Sr", "quadrupole_coupling_size_MHz": 32.8, "highest_NQR_line_MHz": 5.38}, "Sr12": {"Vzz_1e21_V_per_m2": -4.97, "asymmetry": 0.67, "isotope": "87Sr", "quadrupole_coupling_size_MHz": 36.7, "highest_NQR_line_MHz": 5.88}, "Sr13": {"Vzz_1e21_V_per_m2": -4.21, "asymmetry": 0.33, "isotope": "87Sr", "quadrupole_coupling_size_MHz": 31.0, "highest_NQR_line_MHz": 5.13}, "Sr14": {"Vzz_1e21_V_per_m2": 5.74, "asymmetry": 0.79, "isotope": "87Sr", "quadrupole_coupling_size_MHz": 42.3, "highest_NQR_line_MHz": 6.68}, "Sr15": {"Vzz_1e21_V_per_m2": -5.33, "asymmetry": 0.73, "isotope": "87Sr", "quadrupole_coupling_size_MHz": 39.3, "highest_NQR_line_MHz": 6.26}, "Sr16": {"Vzz_1e21_V_per_m2": 4.47, "asymmetry": 0.23, "isotope": "87Sr", "quadrupole_coupling_size_MHz": 33.0, "highest_NQR_line_MHz": 5.47}, "V1": {"Vzz_1e21_V_per_m2": -1.8, "asymmetry": 0.93, "Vzz_axis": "towards a neighbouring O", "isotope": "51V", "quadrupole_coupling_size_MHz": 2.27, "highest_NQR_line_MHz": 0.441}, "V2": {"Vzz_1e21_V_per_m2": 4.3, "asymmetry": 0.17, "Vzz_axis": "towards a neighbouring O", "isotope": "51V", "quadrupole_coupling_size_MHz": 5.4, "highest_NQR_line_MHz": 1.15}, "V3": {"Vzz_1e21_V_per_m2": -7.03, "asymmetry": 0.49, "Vzz_axis": "towards a neighbouring O", "isotope": "51V", "quadrupole_coupling_size_MHz": 8.84, "highest_NQR_line_MHz": 1.85}, "V4": {"Vzz_1e21_V_per_m2": -5.98, "asymmetry": 0.32, "Vzz_axis": "towards a neighbouring O", "isotope": "51V", "quadrupole_coupling_size_MHz": 7.52, "highest_NQR_line_MHz": 1.59}, "V5": {"Vzz_1e21_V_per_m2": -3.24, "asymmetry": 0.68, "Vzz_axis": "towards a neighbouring O", "isotope": "51V", "quadrupole_coupling_size_MHz": 4.07, "highest_NQR_line_MHz": 0.83}, "V6": {"Vzz_1e21_V_per_m2": 3.8, "asymmetry": 0.33, "Vzz_axis": "towards a neighbouring O", "isotope": "51V", "quadrupole_coupling_size_MHz": 4.78, "highest_NQR_line_MHz": 1.01}, "V7": {"Vzz_1e21_V_per_m2": 5.41, "asymmetry": 0.11, "Vzz_axis": "towards a neighbouring O", "isotope": "51V", "quadrupole_coupling_size_MHz": 6.8, "highest_NQR_line_MHz": 1.45}, "V8": {"Vzz_1e21_V_per_m2": -6.02, "asymmetry": 0.29, "Vzz_axis": "towards a neighbouring O", "isotope": "51V", "quadrupole_coupling_size_MHz": 7.57, "highest_NQR_line_MHz": 1.61}, "O1": {"Vzz_1e21_V_per_m2": 2.98, "asymmetry": 0.24, "isotope": "17O", "quadrupole_coupling_size_MHz": 1.84, "highest_NQR_line_MHz": 0.547}, "O2": {"Vzz_1e21_V_per_m2": 4.86, "asymmetry": 0.73, "isotope": "17O", "quadrupole_coupling_size_MHz": 3.01, "highest_NQR_line_MHz": 0.832}, "O3": {"Vzz_1e21_V_per_m2": 2.05, "asymmetry": 0.66, "isotope": "17O", "quadrupole_coupling_size_MHz": 1.27, "highest_NQR_line_MHz": 0.354}, "O4": {"Vzz_1e21_V_per_m2": 2.29, "asymmetry": 0.37, "isotope": "17O", "quadrupole_coupling_size_MHz": 1.42, "highest_NQR_line_MHz": 0.414}, "O5": {"Vzz_1e21_V_per_m2": 1.88, "asymmetry": 0.71, "isotope": "17O", "quadrupole_coupling_size_MHz": 1.17, "highest_NQR_line_MHz": 0.324}, "O6": {"Vzz_1e21_V_per_m2": -1.13, "asymmetry": 0.88, "isotope": "17O", "quadrupole_coupling_size_MHz": 0.699, "highest_NQR_line_MHz": 0.189}, "O7": {"Vzz_1e21_V_per_m2": -1.5, "asymmetry": 0.48, "isotope": "17O", "quadrupole_coupling_size_MHz": 0.928, "highest_NQR_line_MHz": 0.267}, "O8": {"Vzz_1e21_V_per_m2": 3.48, "asymmetry": 0.77, "isotope": "17O", "quadrupole_coupling_size_MHz": 2.16, "highest_NQR_line_MHz": 0.592}, "O9": {"Vzz_1e21_V_per_m2": 2.08, "asymmetry": 0.18, "isotope": "17O", "quadrupole_coupling_size_MHz": 1.29, "highest_NQR_line_MHz": 0.384}, "O10": {"Vzz_1e21_V_per_m2": 2.42, "asymmetry": 0.05, "isotope": "17O", "quadrupole_coupling_size_MHz": 1.5, "highest_NQR_line_MHz": 0.45}, "O11": {"Vzz_1e21_V_per_m2": 4.17, "asymmetry": 0.55, "isotope": "17O", "quadrupole_coupling_size_MHz": 2.58, "highest_NQR_line_MHz": 0.736}, "O12": {"Vzz_1e21_V_per_m2": 5.13, "asymmetry": 0.87, "isotope": "17O", "quadrupole_coupling_size_MHz": 3.18, "highest_NQR_line_MHz": 0.858}, "O13": {"Vzz_1e21_V_per_m2": 2.06, "asymmetry": 0.45, "isotope": "17O", "quadrupole_coupling_size_MHz": 1.27, "highest_NQR_line_MHz": 0.368}, "O14": {"Vzz_1e21_V_per_m2": -1.77, "asymmetry": 0.99, "isotope": "17O", "quadrupole_coupling_size_MHz": 1.1, "highest_NQR_line_MHz": 0.291}, "O15": {"Vzz_1e21_V_per_m2": 2.19, "asymmetry": 0.49, "isotope": "17O", "quadrupole_coupling_size_MHz": 1.36, "highest_NQR_line_MHz": 0.391}, "O16": {"Vzz_1e21_V_per_m2": 3.16, "asymmetry": 0.46, "isotope": "17O", "quadrupole_coupling_size_MHz": 1.96, "highest_NQR_line_MHz": 0.565}, "O17": {"Vzz_1e21_V_per_m2": 3.49, "asymmetry": 0.38, "isotope": "17O", "quadrupole_coupling_size_MHz": 2.16, "highest_NQR_line_MHz": 0.631}, "O18": {"Vzz_1e21_V_per_m2": 2.39, "asymmetry": 0.16, "isotope": "17O", "quadrupole_coupling_size_MHz": 1.48, "highest_NQR_line_MHz": 0.442}, "O19": {"Vzz_1e21_V_per_m2": 3.83, "asymmetry": 0.7, "isotope": "17O", "quadrupole_coupling_size_MHz": 2.37, "highest_NQR_line_MHz": 0.659}, "O20": {"Vzz_1e21_V_per_m2": -1.84, "asymmetry": 0.14, "isotope": "17O", "quadrupole_coupling_size_MHz": 1.14, "highest_NQR_line_MHz": 0.341}, "O21": {"Vzz_1e21_V_per_m2": 3.46, "asymmetry": 0.76, "isotope": "17O", "quadrupole_coupling_size_MHz": 2.14, "highest_NQR_line_MHz": 0.589}, "O22": {"Vzz_1e21_V_per_m2": 2.11, "asymmetry": 0.82, "isotope": "17O", "quadrupole_coupling_size_MHz": 1.3, "highest_NQR_line_MHz": 0.355}, "O23": {"Vzz_1e21_V_per_m2": -1.36, "asymmetry": 0.5, "isotope": "17O", "quadrupole_coupling_size_MHz": 0.841, "highest_NQR_line_MHz": 0.242}, "O24": {"Vzz_1e21_V_per_m2": 4.76, "asymmetry": 0.91, "isotope": "17O", "quadrupole_coupling_size_MHz": 2.95, "highest_NQR_line_MHz": 0.791}, "O25": {"Vzz_1e21_V_per_m2": 2.98, "asymmetry": 0.81, "isotope": "17O", "quadrupole_coupling_size_MHz": 1.84, "highest_NQR_line_MHz": 0.504}, "O26": {"Vzz_1e21_V_per_m2": 3.27, "asymmetry": 0.03, "isotope": "17O", "quadrupole_coupling_size_MHz": 2.03, "highest_NQR_line_MHz": 0.607}, "O27": {"Vzz_1e21_V_per_m2": 3.33, "asymmetry": 0.06, "isotope": "17O", "quadrupole_coupling_size_MHz": 2.06, "highest_NQR_line_MHz": 0.618}, "O28": {"Vzz_1e21_V_per_m2": 3.14, "asymmetry": 0.43, "isotope": "17O", "quadrupole_coupling_size_MHz": 1.95, "highest_NQR_line_MHz": 0.565}, "O29": {"Vzz_1e21_V_per_m2": 2.0, "asymmetry": 0.47, "isotope": "17O", "quadrupole_coupling_size_MHz": 1.24, "highest_NQR_line_MHz": 0.356}, "O30": {"Vzz_1e21_V_per_m2": 1.77, "asymmetry": 0.38, "isotope": "17O", "quadrupole_coupling_size_MHz": 1.1, "highest_NQR_line_MHz": 0.32}, "O31": {"Vzz_1e21_V_per_m2": 1.79, "asymmetry": 0.68, "isotope": "17O", "quadrupole_coupling_size_MHz": 1.11, "highest_NQR_line_MHz": 0.309}}}, "structure": {"cell": {"a": 6.853, "b": 10.904, "c": 11.659, "alpha": 62.24, "beta": 77.63, "gamma": 89.97}, "sites": [["Sr", "1a", 0, 0, 0], ["Sr", "1a", 0.0011, 0.4966, 0.9991], ["Sr", "1a", 0.1899, 0.0585, 0.3896], ["Sr", "1a", 0.1935, 0.5638, 0.3854], ["Sr", "1a", 0.2338, 0.3657, 0.7576], ["Sr", "1a", 0.2589, 0.8848, 0.745], ["Sr", "1a", 0.4335, 0.4257, 0.1477], ["Sr", "1a", 0.4354, 0.9287, 0.144], ["Sr", "1a", 0.5043, 0.2464, 0.4979], ["Sr", "1a", 0.5091, 0.7691, 0.4869], ["Sr", "1a", 0.6794, 0.2905, 0.9037], ["Sr", "1a", 0.6925, 0.8132, 0.8878], ["Sr", "1a", 0.7544, 0.1295, 0.2463], ["Sr", "1a", 0.7634, 0.6342, 0.2371], ["Sr", "1a", 0.936, 0.1745, 0.6407], ["Sr", "1a", 0.957, 0.6945, 0.6329], ["V", "1a", 0.2216, 0.2158, 0.0698], ["V", "1a", 0.222, 0.7164, 0.0695], ["V", "1a", 0.4682, 0.0909, 0.821], ["V", "1a", 0.4694, 0.5956, 0.8241], ["V", "1a", 0.7236, 0.4638, 0.5641], ["V", "1a", 0.7237, 0.9696, 0.5675], ["V", "1a", 0.9701, 0.8437, 0.3181], ["V", "1a", 0.9727, 0.3427, 0.3169], ["O", "1a", 0.0893, 0.0218, 0.2009], ["O", "1a", 0.0933, 0.7777, 0.1953], ["O", "1a", 0.103, 0.2779, 0.1879], ["O", "1a", 0.1028, 0.5347, 0.188], ["O", "1a", 0.2098, 0.801, 0.4005], ["O", "1a", 0.2156, 0.3123, 0.397], ["O", "1a", 0.2283, 0.1316, 0.7392], ["O", "1a", 0.2735, 0.6195, 0.7279], ["O", "1a", 0.3338, 0.15, 0.9539], ["O", "1a", 0.3413, 0.8985, 0.9463], ["O", "1a", 0.3518, 0.4038, 0.9371], ["O", "1a", 0.3545, 0.6518, 0.9423], ["O", "1a", 0.46, 0.175, 0.1512], ["O", "1a", 0.4598, 0.6758, 0.1508], ["O", "1a", 0.4827, 0.0111, 0.4878], ["O", "1a", 0.4832, 0.5152, 0.5204], ["O", "1a", 0.5902, 0.2831, 0.6979], ["O", "1a", 0.602, 0.0264, 0.6895], ["O", "1a", 0.6025, 0.7757, 0.6899], ["O", "1a", 0.7068, 0.0483, 0.9], ["O", "1a", 0.7127, 0.5455, 0.8688], ["O", "1a", 0.7298, 0.8805, 0.2409], ["O", "1a", 0.7385, 0.3891, 0.2315], ["O", "1a", 0.8423, 0.4129, 0.4432], ["O", "1a", 0.8454, 0.6615, 0.4461], ["O", "1a", 0.8464, 0.9102, 0.4453], ["O", "1a", 0.85, 0.1584, 0.4422], ["O", "1a", 0.9159, 0.4423, 0.6594], ["O", "1a", 0.9666, 0.9278, 0.649], ["O", "1a", 0.9773, 0.2557, 0.9899], ["O", "1a", 0.9834, 0.7516, 0.9863]], "relaxed_in": "r²SCAN+U (U = 1 eV on V)", "starting_structure": "a calculated one from the Materials Project"}, "ground_state": {"method": "r²SCAN+U", "program": "dft", "energy_above_hull_meV_per_atom": 0, "magnetic_order": "ferrimagnetic", "kind_of_order_is_decided_in_this_method": false}, "notes_on_the_results": {"notes": ["By Löwdin's projections, V3's d orbitals hold 3.29 electrons, and dxy + dx²−y² − (dxz + dyz)/2 − dz² is −0.59, with z along the axis of Vzz; V4's d orbitals hold 3.26 electrons, and dxy + dx²−y² − (dxz + dyz)/2 − dz² is −0.23, with z along the axis of Vzz; V8's d orbitals hold 3.29 electrons, and dxy + dx²−y² − (dxz + dyz)/2 − dz² is −0.55, with z along the axis of Vzz. These counts move charge from anions to cations, so they compare only between sites with like neighbours, and to about 0.03 electron. A positive imbalance makes Vzz more positive, but uneven p orbitals, which aren't counted, often outweigh it.", "Where the asymmetry is near 1, Vzz's sign and axis say little.", "The remaining notes are on the crystal's structure and ground state.", "The crystal's relaxation began in space group P-1 with 55 atoms in the primitive cell, and didn't keep that symmetry.", "The magnetic order is undecided, since the runs disagree on how the lowest states rank.", "Against the structure on which the magnetic orders were first compared, the lowest one's relaxation shifts atoms by up to 0.07 Å.", "The electrons with a U may settle in several states, and this is the lowest that a search found in this cell."]}, "run_times": {"this_property": ["r²SCAN+U single point with electric field gradients (55 atoms, 72 k-points, spin-polarised): 11 min on 16 vCPUs (AMD EPYC).", "r²SCAN+U single point (55 atoms, 72 k-points, spin-polarised): 13 min on 16 vCPUs (AMD EPYC).", "Together these used 6.4 vCPU-hours."]}}